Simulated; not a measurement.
{"formula": "Ca2LaSbO6", "space_group": "P2_1/c", "property": "shifts of the vibrations at Γ with pressure", "method": {"name": "harmonic modes at Γ, from force constants by perturbation theory in r²SCAN, in cells with 2% less and more volume, with the shape and atoms relaxed", "program": "The DFT code, with our own scripts for the modes and their slopes", "known_error": "In our tests on 14 insulators without moments, half of 62 measured slopes, all under 10 cm⁻¹ per GPa, were met within 0.4, and nine in ten within 1.1."}, "notes": ["A Grüneisen parameter is −d ln ν/d ln V, and a slope is that times the frequency over the bulk modulus, both at zero pressure and 0 K.", "Under 50 cm⁻¹ neither a Grüneisen parameter nor a slope counts as a value, since a small error in the forces can change them much.", "In our tests, two codes' Grüneisen parameters differed by up to 0.15 for lines above 170 cm⁻¹, and mostly by up to 0.4 for those from 90 to 150, and none under 90 was compared. For a line near 90 cm⁻¹ that pressure softens fast, they were −5.9 and −4.4.", "Polar modes are taken at their transverse frequencies.", "The cell's angles change too, so the axes' changes needn't add up to the volume's.", "Wavevectors q are in the reciprocal axes of the conventional cell.", "The values leave out spin–orbit coupling.", "The remaining notes are on the crystal's structure and ground state.", "A real form can lie above another if it is made at high pressure or temperature. DFT can also misrank two forms, as r²SCAN puts rutile above anatase, and hcp Co above bcc.", "The gap in r²SCAN is typically 20 to 30% too narrow, by our tests."], "caution": "Some of these results are doubtful; see the notes after them.", "values": {"highest_mode_slope_cm-1_per_GPa": 5.8, "highest_mode_gruneisen_parameter": 1.08, "least_gruneisen_parameter_of_modes_from_50_cm-1": -1.6, "modes": [{"frequency_cm-1": 50, "symmetry": "Bu", "allowed_in": "infrared", "gruneisen_parameter": null, "slope_cm-1_per_GPa": null, "kinetic_energy_and_motion": "O 41%, La 30%, Sb 19%"}, {"frequency_cm-1": 72, "symmetry": "Au", "allowed_in": "infrared", "gruneisen_parameter": -1.6, "slope_cm-1_per_GPa": -0.9, "kinetic_energy_and_motion": "La 60%, O 16%"}, {"frequency_cm-1": 94, "symmetry": "Au", "allowed_in": "infrared", "gruneisen_parameter": -0.3, "slope_cm-1_per_GPa": -0.2, "kinetic_energy_and_motion": "La 35%, Sb 33%, O 28%"}, {"frequency_cm-1": 94, "symmetry": "Ag", "allowed_in": "Raman", "gruneisen_parameter": 1.5, "slope_cm-1_per_GPa": 1.1, "kinetic_energy_and_motion": "Ca 52%, O 48%"}, {"frequency_cm-1": 108, "symmetry": "Au", "allowed_in": "infrared", "gruneisen_parameter": 0.4, "slope_cm-1_per_GPa": 0.4, "kinetic_energy_and_motion": "La 56%, Sb 19%"}, {"frequency_cm-1": 111, "symmetry": "Bu", "allowed_in": "infrared", "gruneisen_parameter": 1.1, "slope_cm-1_per_GPa": 1.0, "kinetic_energy_and_motion": "La 56%, Ca 19%, O 18%"}, {"frequency_cm-1": 133, "symmetry": "Bg", "allowed_in": "Raman", "gruneisen_parameter": 0.2, "slope_cm-1_per_GPa": 0.2, "kinetic_energy_and_motion": "O 74%, Ca 26%; turns SbO₆ groups"}, {"frequency_cm-1": 137, "symmetry": "Bu", "allowed_in": "infrared", "gruneisen_parameter": 1.1, "slope_cm-1_per_GPa": 1.2, "kinetic_energy_and_motion": "La 43%, Ca 29%, O 17%"}, {"frequency_cm-1": 145, "symmetry": "Ag", "allowed_in": "Raman", "gruneisen_parameter": 1.6, "slope_cm-1_per_GPa": 1.8, "kinetic_energy_and_motion": "O 76%, Ca 24%; turns SbO₆ groups"}, {"frequency_cm-1": 150, "symmetry": "Au", "allowed_in": "infrared", "gruneisen_parameter": 1.4, "slope_cm-1_per_GPa": 1.6, "kinetic_energy_and_motion": "Ca 47%, La 21%, O 21%"}, {"frequency_cm-1": 160, "symmetry": "Bu", "allowed_in": "infrared", "gruneisen_parameter": 1.7, "slope_cm-1_per_GPa": 2.1, "kinetic_energy_and_motion": "Sb 46%, O 21%, La 18%"}, {"frequency_cm-1": 171, "symmetry": "Au", "allowed_in": "infrared", "gruneisen_parameter": 1.38, "slope_cm-1_per_GPa": 1.8, "kinetic_energy_and_motion": "Sb 33%, Ca 30%, O 22%"}, {"frequency_cm-1": 176, "symmetry": "Bu", "allowed_in": "infrared", "gruneisen_parameter": 1.33, "slope_cm-1_per_GPa": 1.8, "kinetic_energy_and_motion": "La 56%, Ca 31%"}, {"frequency_cm-1": 192, "symmetry": "Bg", "allowed_in": "Raman", "gruneisen_parameter": 1.26, "slope_cm-1_per_GPa": 1.9, "kinetic_energy_and_motion": "Ca 78%, O 22%"}, {"frequency_cm-1": 194, "symmetry": "Ag", "allowed_in": "Raman", "gruneisen_parameter": 1.87, "slope_cm-1_per_GPa": 2.8, "kinetic_energy_and_motion": "Ca 94%"}, {"frequency_cm-1": 195, "symmetry": "Au", "allowed_in": "infrared", "gruneisen_parameter": 0.97, "slope_cm-1_per_GPa": 1.5, "kinetic_energy_and_motion": "La 47%, O 23%, Ca 20%"}, {"frequency_cm-1": 198, "symmetry": "Bu", "allowed_in": "infrared", "gruneisen_parameter": 1.22, "slope_cm-1_per_GPa": 1.9, "kinetic_energy_and_motion": "Ca 48%, O 39%"}, {"frequency_cm-1": 203, "symmetry": "Au", "allowed_in": "infrared", "gruneisen_parameter": 0.49, "slope_cm-1_per_GPa": 0.8, "kinetic_energy_and_motion": "O 61%, Ca 29%; bends SbO₆ groups"}, {"frequency_cm-1": 208, "symmetry": "Bg", "allowed_in": "Raman", "gruneisen_parameter": 1.36, "slope_cm-1_per_GPa": 2.2, "kinetic_energy_and_motion": "O 50%, Ca 50%"}, {"frequency_cm-1": 215, "symmetry": "Au", "allowed_in": "infrared", "gruneisen_parameter": 2.62, "slope_cm-1_per_GPa": 4.3, "kinetic_energy_and_motion": "Ca 49%, Sb 32%, O 15%"}, {"frequency_cm-1": 218, "symmetry": "Bg", "allowed_in": "Raman", "gruneisen_parameter": 1.52, "slope_cm-1_per_GPa": 2.5, "kinetic_energy_and_motion": "Ca 55%, O 45%"}, {"frequency_cm-1": 248, "symmetry": "Ag", "allowed_in": "Raman", "gruneisen_parameter": 1.91, "slope_cm-1_per_GPa": 3.6, "kinetic_energy_and_motion": "Ca 56%, O 44%"}, {"frequency_cm-1": 254, "symmetry": "Bg", "allowed_in": "Raman", "gruneisen_parameter": 2.0, "slope_cm-1_per_GPa": 3.9, "kinetic_energy_and_motion": "O 58%, Ca 42%"}, {"frequency_cm-1": 256, "symmetry": "Au", "allowed_in": "infrared", "gruneisen_parameter": 1.28, "slope_cm-1_per_GPa": 2.5, "kinetic_energy_and_motion": "O 61%, Ca 25%; bends SbO₆ groups"}, {"frequency_cm-1": 256, "symmetry": "Ag", "allowed_in": "Raman", "gruneisen_parameter": 1.76, "slope_cm-1_per_GPa": 3.5, "kinetic_energy_and_motion": "Ca 58%, O 42%"}, {"frequency_cm-1": 262, "symmetry": "Bu", "allowed_in": "infrared", "gruneisen_parameter": 1.59, "slope_cm-1_per_GPa": 3.2, "kinetic_energy_and_motion": "Ca 47%, O 24%, Sb 17%"}, {"frequency_cm-1": 272, "symmetry": "Bg", "allowed_in": "Raman", "gruneisen_parameter": 2.12, "slope_cm-1_per_GPa": 4.4, "kinetic_energy_and_motion": "O 63%, Ca 37%; turns SbO₆ groups"}, {"frequency_cm-1": 281, "symmetry": "Bu", "allowed_in": "infrared", "gruneisen_parameter": 0.77, "slope_cm-1_per_GPa": 1.6, "kinetic_energy_and_motion": "O 68%, Ca 19%; bends SbO₆ groups"}, {"frequency_cm-1": 291, "symmetry": "Au", "allowed_in": "infrared", "gruneisen_parameter": 1.42, "slope_cm-1_per_GPa": 3.2, "kinetic_energy_and_motion": "O 54%, Ca 30%"}, {"frequency_cm-1": 300, "symmetry": "Ag", "allowed_in": "Raman", "gruneisen_parameter": 1.17, "slope_cm-1_per_GPa": 2.7, "kinetic_energy_and_motion": "O 89%; turns SbO₆ groups"}, {"frequency_cm-1": 305, "symmetry": "Bu", "allowed_in": "infrared", "gruneisen_parameter": 1.39, "slope_cm-1_per_GPa": 3.2, "kinetic_energy_and_motion": "O 48%, Ca 26%, Sb 24%; bends SbO₆ groups"}, {"frequency_cm-1": 313, "symmetry": "Au", "allowed_in": "infrared", "gruneisen_parameter": 1.29, "slope_cm-1_per_GPa": 3.1, "kinetic_energy_and_motion": "O 76%, Sb 16%; bends SbO₆ groups"}, {"frequency_cm-1": 342, "symmetry": "Au", "allowed_in": "infrared", "gruneisen_parameter": 1.26, "slope_cm-1_per_GPa": 3.3, "kinetic_energy_and_motion": "O 62%, Sb 27%; bends SbO₆ groups"}, {"frequency_cm-1": 346, "symmetry": "Bu", "allowed_in": "infrared", "gruneisen_parameter": 1.04, "slope_cm-1_per_GPa": 2.8, "kinetic_energy_and_motion": "O 59%, Sb 27%; bends SbO₆ groups"}, {"frequency_cm-1": 353, "symmetry": "Bu", "allowed_in": "infrared", "gruneisen_parameter": 1.2, "slope_cm-1_per_GPa": 3.2, "kinetic_energy_and_motion": "O 83%; bends SbO₆ groups"}, {"frequency_cm-1": 371, "symmetry": "Bu", "allowed_in": "infrared", "gruneisen_parameter": 1.36, "slope_cm-1_per_GPa": 3.9, "kinetic_energy_and_motion": "O 71%, Sb 24%; bends SbO₆ groups"}, {"frequency_cm-1": 379, "symmetry": "Ag", "allowed_in": "Raman", "gruneisen_parameter": 1.35, "slope_cm-1_per_GPa": 3.9, "kinetic_energy_and_motion": "O 97%; bends SbO₆ groups"}, {"frequency_cm-1": 389, "symmetry": "Bg", "allowed_in": "Raman", "gruneisen_parameter": 1.23, "slope_cm-1_per_GPa": 3.7, "kinetic_energy_and_motion": "O 94%; bends SbO₆ groups"}, {"frequency_cm-1": 402, "symmetry": "Au", "allowed_in": "infrared", "gruneisen_parameter": 1.07, "slope_cm-1_per_GPa": 3.3, "kinetic_energy_and_motion": "O 65%, Sb 25%; bends SbO₆ groups"}, {"frequency_cm-1": 404, "symmetry": "Ag", "allowed_in": "Raman", "gruneisen_parameter": 1.12, "slope_cm-1_per_GPa": 3.5, "kinetic_energy_and_motion": "O 99%; bends SbO₆ groups"}, {"frequency_cm-1": 418, "symmetry": "Bu", "allowed_in": "infrared", "gruneisen_parameter": 1.14, "slope_cm-1_per_GPa": 3.6, "kinetic_energy_and_motion": "O 78%; bends SbO₆ groups"}, {"frequency_cm-1": 422, "symmetry": "Ag", "allowed_in": "Raman", "gruneisen_parameter": 0.98, "slope_cm-1_per_GPa": 3.2, "kinetic_energy_and_motion": "O 100%; bends SbO₆ groups"}, {"frequency_cm-1": 424, "symmetry": "Bg", "allowed_in": "Raman", "gruneisen_parameter": 1.17, "slope_cm-1_per_GPa": 3.8, "kinetic_energy_and_motion": "O 99%; bends SbO₆ groups"}, {"frequency_cm-1": 450, "symmetry": "Bg", "allowed_in": "Raman", "gruneisen_parameter": 1.08, "slope_cm-1_per_GPa": 3.7, "kinetic_energy_and_motion": "O 99%; bends SbO₆ groups"}, {"frequency_cm-1": 457, "symmetry": "Au", "allowed_in": "infrared", "gruneisen_parameter": 0.88, "slope_cm-1_per_GPa": 3.1, "kinetic_energy_and_motion": "O 87%; bends SbO₆ groups"}, {"frequency_cm-1": 494, "symmetry": "Ag", "allowed_in": "Raman", "gruneisen_parameter": 1.5, "slope_cm-1_per_GPa": 5.7, "kinetic_energy_and_motion": "O 100%; stretches Sb–O antisymmetrically"}, {"frequency_cm-1": 521, "symmetry": "Bg", "allowed_in": "Raman", "gruneisen_parameter": 1.49, "slope_cm-1_per_GPa": 6.0, "kinetic_energy_and_motion": "O 100%; stretches Sb–O antisymmetrically"}, {"frequency_cm-1": 524, "symmetry": "Ag", "allowed_in": "Raman", "gruneisen_parameter": 1.47, "slope_cm-1_per_GPa": 5.9, "kinetic_energy_and_motion": "O 100%; stretches Sb–O antisymmetrically"}, {"frequency_cm-1": 541, "symmetry": "Bu", "allowed_in": "infrared", "gruneisen_parameter": 1.41, "slope_cm-1_per_GPa": 5.8, "kinetic_energy_and_motion": "O 96%; stretches Sb–O antisymmetrically"}, {"frequency_cm-1": 542, "symmetry": "Au", "allowed_in": "infrared", "gruneisen_parameter": 1.43, "slope_cm-1_per_GPa": 6.0, "kinetic_energy_and_motion": "O 90%; stretches Sb–O antisymmetrically"}, {"frequency_cm-1": 545, "symmetry": "Au", "allowed_in": "infrared", "gruneisen_parameter": 1.42, "slope_cm-1_per_GPa": 6.0, "kinetic_energy_and_motion": "O 92%; stretches Sb–O antisymmetrically"}, {"frequency_cm-1": 548, "symmetry": "Bu", "allowed_in": "infrared", "gruneisen_parameter": 1.42, "slope_cm-1_per_GPa": 6.0, "kinetic_energy_and_motion": "O 94%; stretches Sb–O antisymmetrically"}, {"frequency_cm-1": 602, "symmetry": "Bu", "allowed_in": "infrared", "gruneisen_parameter": 1.35, "slope_cm-1_per_GPa": 6.3, "kinetic_energy_and_motion": "O 93%; stretches Sb–O antisymmetrically"}, {"frequency_cm-1": 602, "symmetry": "Au", "allowed_in": "infrared", "gruneisen_parameter": 1.35, "slope_cm-1_per_GPa": 6.3, "kinetic_energy_and_motion": "O 93%; stretches Sb–O antisymmetrically"}, {"frequency_cm-1": 626, "symmetry": "Bg", "allowed_in": "Raman", "gruneisen_parameter": 1.01, "slope_cm-1_per_GPa": 4.9, "kinetic_energy_and_motion": "O 96%; stretches Sb–O antisymmetrically"}, {"frequency_cm-1": 693, "symmetry": "Ag", "allowed_in": "Raman", "gruneisen_parameter": 1.07, "slope_cm-1_per_GPa": 5.7, "kinetic_energy_and_motion": "O 100%; stretches Sb–O symmetrically"}, {"frequency_cm-1": 693, "symmetry": "Bg", "allowed_in": "Raman", "gruneisen_parameter": 1.08, "slope_cm-1_per_GPa": 5.8, "kinetic_energy_and_motion": "O 100%; stretches Sb–O symmetrically"}], "bulk_modulus_GPa": 130, "percent_change_of_axes_for_1_percent_of_volume": {"a": 0.33, "b": 0.27, "c": 0.38}}, "structure": {"cell": {"a": 5.67, "b": 5.984, "c": 10.044, "beta": 124.73}, "sites": [["Ca", "4e", 0.2497, 0.0488, 0.737], ["La", "2a", 0, 0, 0], ["Sb", "2d", 0.5, 0, 0.5], ["O", "4e", 0.1551, 0.0756, 0.278], ["O", "4e", 0.2553, 0.6708, 0.046], ["O", "4e", 0.4191, 0.2249, 0.0838]], "relaxed_in": "r²SCAN", "starting_structure": "a calculated one from the Materials Project"}, "ground_state": {"method": "r²SCAN", "program": "dft", "energy_above_hull_meV_per_atom": 64, "magnetic_order": "none"}, "notes_on_the_results": {"notes": ["Its harmonic spectrum, by frozen waves, has a mode of 66i cm⁻¹ at q = (1/2, 0, 0), so the crystal may distort at 0 K, and all of this is for the undistorted structure.", "The remaining notes are on the crystal's structure and ground state.", "The crystal lies 64 meV per atom above another structure of this formula, one from the Materials Project in space group Pc."]}, "run_times": {"this_property": ["r²SCAN relaxation in a fixed cell, 9 runs (20 atoms, 140 k-points): from 15 s (1 step) to 24 s (5 steps) on 16 vCPUs, summing to 2.7 min.", "r²SCAN DFPT Γ-point phonons with their ground state, 3 runs (20 atoms, 36 k-points): 40 to 42 s each on 16 vCPUs (AMD EPYC), summing to 2.0 min.", "Together these used 75 vCPU-minutes."]}}